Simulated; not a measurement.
{"formula": "CaFe4(PO4)4", "space_group": "P1", "property": "Bader charges", "method": {"name": "r²SCAN+U (U = 2.5 eV on Fe), with Bader's analysis of the density", "program": "our DFT code", "known_error": "In our tests on over 100 crystals, our DFT code's and VASP's mean charges of an element differed by 0.01 e in the median, and by about 0.3 e at most, in perchlorates, where our DFT code's match a calculation with all the electrons."}, "notes": ["Sites are numbered by element in the order of the structure's list, and are given only where an element's atoms differ by 0.05 e or more.", "A Bader charge is not an oxidation state: in a salt it's usually smaller, and in an alloy it also counts how the atoms share the space.", "Our own script averages the atoms' charges, and gives any maximum of the density on a bond between two like atoms of a non-metal or metalloid to those atoms.", "The remaining notes are on the crystal's structure and ground state.", "In our tests on oxides, the gap in r²SCAN with a U missed measured ones by 0.5 eV on average, and was about as often too wide as too narrow.", "r²SCAN+U can choose the wrong magnetic order, or give one to a crystal that really has none."], "caution": "The crystal's structure or ground state is in some doubt; see the notes after the results.", "values": {"mean_charges_e": {"Ca": 1.67, "Fe": 1.74, "P": 3.89, "O": -1.51}, "charges_of_unlike_sites_e": {"Fe1": 1.51, "Fe2": 1.98, "Fe3": 1.97, "Fe4": 1.52, "O1": -1.56, "O2": -1.47, "O3": -1.54, "O4": -1.55, "O5": -1.5, "O6": -1.47, "O7": -1.55, "O8": -1.48, "O9": -1.54, "O10": -1.46, "O11": -1.47, "O12": -1.54, "O13": -1.5, "O14": -1.56, "O15": -1.54, "O16": -1.47}, "mean_basin_volumes_Å3": {"Ca": 13.0, "Fe": 11.3, "P": 2.8, "O": 17.8}}, "structure": {"cell": {"a": 5.371, "b": 8.455, "c": 8.719, "alpha": 93.58, "beta": 93.69, "gamma": 102.97}, "sites": [["Ca", "1a", -0.0054, -0.0029, -0.0012], ["Fe", "1a", 0.2915, 0.6819, 0.0133], ["Fe", "1a", 0.3842, 0.2408, 0.4971], ["Fe", "1a", 0.7477, 0.7901, 0.5145], ["Fe", "1a", 0.7084, 0.3201, 0.0139], ["P", "1a", 0.1943, 0.3231, 0.1717], ["P", "1a", 0.2482, 0.852, 0.3388], ["P", "1a", 0.7403, 0.6687, 0.8386], ["P", "1a", 0.884, 0.1785, 0.6746], ["O", "1a", 0.0284, 0.7482, 0.8577], ["O", "1a", 0.1674, 0.2538, 0.6548], ["O", "1a", 0.1601, 0.4764, 0.0969], ["O", "1a", 0.1737, 0.8458, 0.1658], ["O", "1a", 0.3004, 0.0281, 0.4086], ["O", "1a", 0.325, 0.3682, 0.3361], ["O", "1a", 0.3512, 0.2256, 0.0761], ["O", "1a", 0.4889, 0.7829, 0.3579], ["O", "1a", 0.6107, 0.7915, 0.9272], ["O", "1a", 0.6435, 0.6485, 0.6661], ["O", "1a", 0.7182, 0.2749, 0.5876], ["O", "1a", 0.6636, 0.5065, 0.9074], ["O", "1a", 0.8209, 0.9992, 0.6102], ["O", "1a", 0.8423, 0.1802, 0.846], ["O", "1a", 0.922, 0.2115, 0.1684], ["O", "1a", 1.0317, 0.7477, 0.4204]], "relaxed_in": "r²SCAN+U (U = 2.5 eV on Fe)", "starting_structure": "a calculated one from the Alexandria database"}, "ground_state": {"method": "r²SCAN+U", "program": "our DFT code", "energy_above_hull_meV_per_atom": 74, "magnetic_order": "ferrimagnetic"}, "notes_on_the_results": {"notes": ["The basins leave out 8% of the cell, where the density is under 0.001 electrons per bohr³.", "The remaining notes are on the crystal's structure and ground state.", "The crystal's relaxation moved far from the starting structure.", "Its opposed Fe moments are equal, as in an antiferromagnet, and it counts as ferrimagnetic only because no symmetry relates their sites."]}, "run_times": {"this_property": ["Our DFT code, r²SCAN+U single point with Bader charges (25 atoms, 112 k-points, spin-polarised): 2.4 min on 16 vCPUs (AMD EPYC)."]}}